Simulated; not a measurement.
{"formula": "HgGa4P4Se", "space_group": "R3m", "property": "electric field gradients and quadrupole couplings", "method": {"name": "r²SCAN", "program": "dft", "known_error": "These runs use's own PAW data, which differ from the ground state's."}, "notes": ["The gradients are for atoms at rest. Vzz is the tensor's principal value of largest size. A coupling is the size of eQVzz/h, for the isotope's tabulated quadrupole moment Q (Stone, IAEA, INDC(NDS)-0833, 2021). A site's number counts its element's sites in the structure's order.", "Spin–orbit coupling is left out, which can move the gradients at and beside Hg. In our tests it moved some heavy elements' by next to nothing, and Bi's in Bi₂Se₃ by over half.", "We haven't compared a gradient at Hg with measurement, so the known error doesn't cover it.", "The remaining notes are on the crystal's structure and ground state.", "With spin–orbit coupling a gap in r²SCAN is usually too narrow, so it needn't be nearer the real one than the gap without."], "caution": "The crystal's structure or ground state is in some doubt; see the notes after the results.", "structure": {"cell": {"a": 3.904, "c": 49.27}, "sites": [["Hg", "3a", 0, 0, 0], ["Ga", "3a", 0, 0, 0.1919], ["Ga", "3a", 0, 0, 0.398], ["Ga", "3a", 0, 0, 0.5885], ["Ga", "3a", 0, 0, 0.795], ["P", "3a", 0, 0, 0.0494], ["P", "3a", 0, 0, 0.2399], ["P", "3a", 0, 0, 0.4461], ["P", "3a", 0, 0, 0.843], ["Se", "3a", 0, 0, 0.6374]], "relaxed_in": "r²SCAN", "starting_structure": "a calculated one, made by putting other elements into a structure from the Materials Project or the Crystallography Open Database and relaxing it with the learned potential PET-OMat"}, "values": {"sites": {"Hg": {"Vzz_1e21_V_per_m2": -30.9, "asymmetry": 0.0, "Vzz_axis": "along c (towards a neighbouring P)", "isotope": "201Hg", "quadrupole_coupling_size_MHz": 289, "highest_NQR_line_MHz": 145}, "Ga1": {"Vzz_1e21_V_per_m2": -0.41, "asymmetry": 0.0, "isotope": "69Ga", "quadrupole_coupling_size_MHz": 1.69, "highest_NQR_line_MHz": 0.846}, "Ga2": {"Vzz_1e21_V_per_m2": 0.087, "asymmetry": 0.0, "isotope": "69Ga", "quadrupole_coupling_size_MHz": 0.359, "highest_NQR_line_MHz": 0.18}, "Ga3": {"Vzz_1e21_V_per_m2": 3.46, "asymmetry": 0.0, "isotope": "69Ga", "quadrupole_coupling_size_MHz": 14.3, "highest_NQR_line_MHz": 7.15}, "Ga4": {"Vzz_1e21_V_per_m2": -0.29, "asymmetry": 0.0, "isotope": "69Ga", "quadrupole_coupling_size_MHz": 1.22, "highest_NQR_line_MHz": 0.608}, "P1": {"Vzz_1e21_V_per_m2": 2.24, "asymmetry": 0.0}, "P2": {"Vzz_1e21_V_per_m2": -0.53, "asymmetry": 0.0}, "P3": {"Vzz_1e21_V_per_m2": -0.58, "asymmetry": 0.0}, "P4": {"Vzz_1e21_V_per_m2": -0.59, "asymmetry": 0.0}, "Se": {"Vzz_1e21_V_per_m2": 20.3, "asymmetry": 0.0}}}, "ground_state": {"method": "r²SCAN", "program": "dft", "energy_above_hull_meV_per_atom": 29, "magnetic_order": "none"}, "notes_on_the_results": {"notes": ["The remaining notes are on the crystal's structure and ground state.", "Without spin–orbit coupling, a narrow gap in r²SCAN of a compound of Sb, Te, Hg or Tl can be too wide as well as too narrow."]}, "run_times": {"this_property": ["r²SCAN single point with electric field gradients (10 atoms, 200 k-points): 15 s on 4 vCPUs (Intel Xeon)."]}}